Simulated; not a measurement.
{"formula": "Ba4SrHf5O15", "space_group": "R-3m", "property": "elastic stiffness", "method": {"name": "r²SCAN, from the stresses under strains of about 1% with the atoms relaxed, at 0 K", "program": "dft", "known_error": "In our tests of r²SCAN on semiconductors and insulators without moments, the bulk modulus was typically 6% from the measured one (167 crystals), and the shear modulus 4%, mostly too high (57)."}, "notes": ["The constants are the independent ones, in Voigt's notation, with x along a and y in the plane of a and b.", "The first three moduli are a polycrystal's, as Hill's means of Reuss's and Voigt's bounds, and they give the sound speeds and the Debye temperature. The hydrostatic bulk modulus is a single crystal's, in the limit of zero pressure. The minimum conductivity is Cahill's estimate of what vibrations alone would carry in the same solid fully disordered, at high temperature, and isn't the crystal's.", "An elastically stable crystal can still have unstable vibrations.", "The values leave out spin–orbit coupling.", "The remaining notes are on the crystal's structure and ground state.", "The gap in r²SCAN is typically 20 to 30% too narrow, by our tests."], "structure": {"cell": {"a": 5.892, "c": 36.061}, "sites": [["Ba", "6c", 0, 0, 0.1999], ["Ba", "6c", 0, 0, 0.3996], ["Sr", "3a", 0, 0, 0], ["Hf", "3b", 0, 0, 0.5], ["Hf", "6c", 0, 0, 0.0995], ["Hf", "6c", 0, 0, 0.3003], ["O", "9e", 0.5, 0, 0], ["O", "18h", 0.1654, 0.8346, 0.9341], ["O", "18h", 0.1666, 0.8334, 0.1332]], "relaxed_in": "r²SCAN", "starting_structure": "a calculated one from the Materials Project"}, "values": {"bulk_modulus_GPa": 172, "shear_modulus_GPa": 108, "young_modulus_GPa": 268, "poisson_ratio": 0.24, "elastically_stable": true, "elastic_constants_GPa": {"C11": 312, "C12": 96.4, "C13": 107, "C33": 300, "C44": 118, "C14": -16.2}, "density_g_per_cm3": 8.13, "hydrostatic_bulk_modulus_GPa": 172, "bulk_modulus_bounds_GPa": [172, 172], "shear_modulus_bounds_GPa": [107, 109], "universal_anisotropy_index": 0.11, "bulk_over_shear_modulus": 1.59, "young_moduli_along_x_y_z_GPa": [258, 258, 244], "linear_compressibilities_along_x_y_z_per_TPa": [1.94, 1.94, 1.95], "longitudinal_sound_speed_km_per_s": 6.24, "transverse_sound_speed_km_per_s": 3.65, "mean_sound_speed_km_per_s": 4.05, "debye_temperature_K": 495, "minimum_lattice_thermal_conductivity_W_per_m_K": 1.3}, "ground_state": {"method": "r²SCAN", "program": "dft", "energy_above_hull_meV_per_atom": 9, "magnetic_order": "none"}, "run_times": {"this_property": ["r²SCAN relaxation in a fixed cell for the elastic constants (25 atoms, 50 k-points, 5 steps): 23 s on 16 vCPUs (AMD EPYC).", "r²SCAN relaxation in a fixed cell for the elastic constants, 4 runs (25 atoms, 50 k-points): from 63 s (3 steps) to 2.2 min (6 steps) on 4 vCPUs, summing to 5.7 min.", "Together these used 29 vCPU-minutes."]}}